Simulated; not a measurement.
{"formula": "Cs3ZnBr5", "space_group": "I4/mcm", "property": "large polarons", "method": {"name": "r²SCAN+rVV10, by Fröhlich's model and Feynman's solution of it, from the band masses, the Born charges and the vibrations at Γ, with the response to a field in r²SCAN", "program": "dft", "known_error": "In our tests on six simple semiconductors and halides, the electrons' coupling lay within 20% of the value that follows from measurements in five (listed by Devreese, arXiv:cond-mat/0004497) and was half of it in CuCl (whose measured phonon we took from memory), and holes, edges of d or f bands and compounds of Pb, Bi or Po weren't tested."}, "notes": ["Spin–orbit coupling is left out. Where an edge is made of the levels of Br, other than s levels, it can change that carrier's mass severalfold, and the other values change with the mass.", "Masses are in electron masses, at the polar phonons' energy from each band edge, and α is the Fröhlich coupling. The model leaves out short-range forces, which can trap a carrier whatever its α.", "Here k is in the reciprocal vectors of the cell that is given.", "The remaining notes are on the crystal's structure and ground state.", "The gap of a halide in r²SCAN+rVV10 is typically 25 to 35% too narrow, by our tests."], "structure": {"cell": {"a": 9.485, "c": 15.068}, "sites": [["Cs", "4a", 0, 0, 0.25], ["Cs", "8h", 0.1578, 0.6578, 0], ["Zn", "4b", 0, 0.5, 0.25], ["Br", "4c", 0, 0, 0], ["Br", "16l", 0.145, 0.645, 0.3435]], "relaxed_in": "r²SCAN+rVV10", "starting_structure": "a calculated one from the Materials Project"}, "values": {"electron_frohlich_coupling": 3.52, "electron_polaron_binding_meV": 51, "electron_polaron_mass_m_e": 0.86, "hole_frohlich_coupling": null, "hole_polaron_binding_meV": null, "hole_polaron_mass_m_e": null, "mean_longitudinal_polar_phonon_meV": 14}, "ground_state": {"method": "r²SCAN+rVV10", "program": "dft", "energy_above_hull_meV_per_atom": 0, "magnetic_order": "none"}, "notes_on_the_results": {"notes": ["ε∞ is 2.87 and ε₀ is 5.74, and 1/ε∞ − 1/ε₀, as a mean over directions, is 0.174. The longitudinal polar modes that screen most lie between 9 and 28 meV. One mean stands for them only roughly.", "Electrons, at Γ: the conductivity mass is 0.40, and α uses ⟨√m⟩² = 0.40. Summed over the polar modes, α is 3.52, and with a mean phonon of 14 meV the length √(ħ/2mω) is 26.4 Å. The polaron is bound by 50.9 meV, and its mass is 0.86.", "Holes, at the zone-boundary point k = (0, 0, 1): the conductivity mass is 2.2, and α uses ⟨√m⟩² = 2.5. Summed over the polar modes, α is 8.75, and with a mean phonon of 14 meV the length √(ħ/2mω) is 10.6 Å. The polaron is bound by 151 meV, and its mass is 280. With the band's anisotropy, the coupling is taken to add to the polaron's mass as α = 10.29 would in a round band. By direction and band, the masses run from about 1.1 to 3.9 or more, so one mass stands for them only roughly. The polaron's binding and mass are unsure, since so strongly coupled a carrier may well trap itself and hop, which a large polaron's model doesn't describe. None of these numbers for the holes counts as a value, since in r²SCAN+rVV10 another valley at the zone-boundary point k = (0.5, 0.5, 0), or a flat stretch of the band, lies within 0.05 eV of their edge, and the model leaves that out."]}, "run_times": {"this_property": ["r²SCAN+rVV10 finite-difference Γ-point phonons with their ground state (18 atoms, 16 k-points): 51 s on 16 vCPUs (AMD EPYC).", "r²SCAN DFPT permittivity and Born charges with their ground state (18 atoms, 16 k-points, further k-points of its own for the field's response): 29 s on 16 vCPUs (AMD EPYC).", "r²SCAN+rVV10 single point with band energies, 5 runs (18 atoms, 16 k-points): from 7 s (bands at 14 k-points) to 20 s (bands at 49 k-points) on 16 vCPUs (AMD EPYC), summing to 64 s.", "Together these used 38 vCPU-minutes."]}}